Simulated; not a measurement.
{"formula": "Cu2CdGeTe4", "space_group": "I-42m", "property": "point defect", "of": {"defect": "N on Te's site"}, "method": {"name": "DD-RSH-CAM supercell at one k-point, with the atoms held where r²SCAN+rVV10 left them after a search in PBEsol, and corrected for its size", "program": "VASP 6.6.1, with our DFT code for the band gap and the permittivities, and pydefect 0.10.1 for the correction", "known_error": "Four deep acceptors' levels were 0.4 to 1.2 eV deeper than measured."}, "notes": ["Those differ slightly, which adds to the error of any difference between the runs, and can by itself fail a check.", "Only the nearest neighbours are listed, so longer bonds may be left out.", "A shallow level's depth isn't the hybrid's own, since the model takes its mass and permittivity from the study in r²SCAN.", "The remaining notes are on the crystal's structure and ground state.", "r²SCAN+rVV10 puts Cu's and Ag's filled d levels too high, so such a compound's gap is typically 0.6 to 1.1 eV too narrow, and can close.", "With spin–orbit coupling a gap in r²SCAN+rVV10 is usually too narrow, so it needn't be nearer the real one than the gap without."], "caution": "Some of these results are doubtful; see the notes after them.", "structure": {"cell": {"a": 6.151, "c": 11.914}, "sites": [["Cu", "4d", 0, 0.5, 0.25], ["Cd", "2a", 0, 0, 0], ["Ge", "2b", 0, 0, 0.5], ["Te", "8i", 0.2359, 0.2359, 0.3623]], "relaxed_in": "r²SCAN+rVV10", "starting_structure": "a calculated one from the Materials Project"}, "values": {"host_band_gap_eV": 0.81, "stable_charges": [0, -1], "transition_levels": [{"charges": "0/-1", "above_valence_band_eV": 0.04, "below_conduction_band_eV": 0.77, "kind": "shallow acceptor"}]}, "ground_state": {"method": "r²SCAN+rVV10", "program": "our DFT code", "energy_above_hull_meV_per_atom": 13, "magnetic_order": "none"}, "notes_on_the_results": {"notes": ["Charges from +1 to −1 were calculated, in a supercell of 48 atoms whose images lie 11.4 Å apart. There, at one mean-value k-point, away from Γ, VASP relaxed six defect structures with PBEsol, and then, with r²SCAN+rVV10, the best at each charge that the defect held. A relaxation stops, often at its first step in the second functional, once it is predicted to gain under 4 meV more in the first or 8 meV in the second, and that gain is counted. One that runs out of steps may have up to 50 meV left. The size correction (after Kumagai and Oba) uses a static permittivity of 13.0 to 13.9 by axis, from our DFT code's perturbation theory with r²SCAN. That functional gives this crystal a direct gap of only 0.22 eV, so the permittivity is a rough one, from a coarse k-mesh that avoids the points of high symmetry.", "VASP then ran DD-RSH-CAM on two of the defect's structures and on the perfect cell, with the atoms held. Those are the states that were stable in r²SCAN or might become so, and the hybrid hasn't tested any other charge. The valence-band top is the perfect cell's highest level, moved by r²SCAN's step from its k-point to the true top, and the gap of 0.8 eV is DD-RSH-CAM's by our DFT code. Spin–orbit coupling is left out, and may narrow that gap by up to a few tenths of an eV. DD-RSH-CAM's share of exact exchange falls from 100% at short range to 7% at long range, which is the inverse of the crystal's electronic permittivity, and is half way between at 0.4 Å. In our tests DD-RSH-CAM gives Cu₂O its measured gap, but makes those of CuCl, CuBr and CuI 0.5 to 0.8 eV too wide.", "As the Fermi level rises through the gap, the defect's charge goes from 0 to −1. (0/−1) is shallow: no deeper state of its hole was found, and a hydrogen-like model with a calculated band mass of 0.49 free-electron masses binds it by roughly 0.037 eV. No positive state was found to be stable in the gap.", "Counting from the valence-band top, the study from r²SCAN+rVV10's energies, in HSE06's gap of 0.7 eV, has (0/−1) shallow, about 0.037 eV from the valence-band top by a hydrogen-like model.", "At a charge of −1, it has 1 Ge at 1.86 Å, 2 Cu at 1.95 Å and 1 Cd at 2.26 Å, where Te had 2 Cu at 2.56 Å, 1 Ge at 2.63 Å and 1 Cd at 2.82 Å, and lies 0.3 Å off the site, and 2 Cu atoms have moved 0.8 Å towards the defect's site.", "In DD-RSH-CAM some of the charge is in a band at a charge of 0, so that state is left out.", "At a charge of −1, DD-RSH-CAM leaves a force of 1.4 eV/Å, net of any in the perfect cell, on an atom, so that state might gain up to some tenths of an eV by relaxing.", "These further numbers aren't settled. A state at a charge of 0 isn't counted, since some of the charge is in a band. If it is counted, then by DD-RSH-CAM's own states, at 0 and −1, (0/−1) lies 0.05 eV above the valence-band top. The energy of so spread a hole depends on the cell. At its one k-point, the perfect crystal's highest filled level lies 0.14 eV below the valence-band top, and the hole gains up to 0.12 eV by exchange with itself."]}, "run_times": {"this_property": ["Our DFT code, r²SCAN DFPT permittivity and Born charges with their ground state (8 atoms, 200 k-points, 10×10×10 k-mesh for the density and further k-points of its own for the field's response): 52 s on 16 vCPUs (AMD EPYC).", "Our DFT code, RPA@r²SCAN dielectric matrix at one q-point with its ground state (8 atoms, 4 k-points, 940 empty bands, 150 eV screening cutoff): 16 s on 16 vCPUs (AMD EPYC).", "Our DFT code, DD-RSH-CAM single point, 2 runs (8 atoms, 75 k-points): 53 s each on 16 vCPUs (AMD EPYC).", "Our DFT code, DD-RSH-CAM's screened stand-in single point with band energies, 2 runs (8 atoms, 75 k-points): 64 s (bands at 1 k-point) and 87 s (bands at 3 k-points) on 16 vCPUs (AMD EPYC).", "Our DFT code, r²SCAN single point, 2 runs (8 atoms): 18 s (75 k-points) and 19 s (200 k-points) on 4 vCPUs (Intel Xeon).", "Our DFT code, r²SCAN single point with band energies, 5 runs (8 atoms): from 10 s (5×5×5 k-mesh, bands at 7 k-points) to 24 s (75 k-points, bands at 4 k-points) on 4 vCPUs, summing to 88 s.", "Our DFT code, HSE06 single point with band energies, 2 runs (8 atoms, 75 k-points): 49 s (bands at 3 k-points) and 61 s (bands at 1 k-point) on 16 vCPUs.", "Our DFT code, HSE06 single point (8 atoms, 75 k-points): 29 s on 16 vCPUs (AMD EPYC).", "Our DFT code, r²SCAN DFPT permittivity and Born charges with their ground state (8 atoms, 32 k-points): 5.6 min on 4 vCPUs (AMD EPYC 9R45).", "Our DFT code, r²SCAN DFPT Γ-point phonons with their ground state (8 atoms, 32 k-points): 66 min on 4 vCPUs (AMD EPYC 7R43).", "pydefect, finite-size charge corrections, 6 runs: 2 to 3 s each on 4 vCPUs, summing to 13 s.", "Its runs, timed or not, include those on the perfect crystal, and the semilocal search for the defect's structures."]}}